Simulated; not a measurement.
{"step": "C2H4* → CH2CH* + H*", "face": "hexagonal MoSi₂(10-11)", "about": "Part of a network of reactions for the thermal atomic layer deposition of MoSi2 on itself. The slab was cut from the crystal at rev-vdW-DF2's lattice (a = 4.612, c = 6.600 Å), and is 6.8 Å thick, with its lowest 45% of atoms held and Si outermost. In rev-vdW-DF2 it had the lowest surface energy, by only 0.7%, of 24 endings of 6 low-index faces that aren't polar, each in its smallest cell, at chemical potentials midway between those of the film's equilibria with its two neighbouring solids. In rev-vdW-DF2's tests of this slab with Cl, CO and an adatom, a finer k-mesh than the energies' moved an energy of adsorption by up to 0.02 eV (1.5%), a wider cell (where the site was the same) by 0.02 eV (1.3%), and more held layers by 0.03 eV (2.0%), where the percentages are of those energies' mean size. The solid MoSi2 of a cycle's reactions is the usual form, against which this one's static energy is +0.028 eV an atom in rev-vdW-DF2. The film is taken to be this form of the crystal, though it may grow in another, or be amorphous.", "method": "Plane-wave PAW DFT in our DFT code. rev-vdW-DF2 made the structures and vibrations, from starts that learned potentials proposed, and r²SCAN+rVV10, optB88-vdW and RPBE are single points on those structures. optB88-vdW is close kin to rev-vdW-DF2, so their agreement shows little, and RPBE has no dispersion, so it binds large fragments too weakly. A star marks what is adsorbed. Each fragment is alone in its cell on a clean face, where a film that grows is crowded and rough. Energies are electronic, with no zero-point energy unless they say so. The slab is Mo18Si42, with its lowest 27 atoms held, in a cell of 1.07 nm² by 22.5 Å, with a dipole correction. Its k-mesh is 2×2 shifted for structures and 3×3 for energies, which are extrapolated from a Gaussian smearing of 0.2 eV. Each energy had a search for lower electronic states. rev-vdW-DF2's also tested for a magnet, and the other methods have spin only where it found one. Wavenumbers are with the slab held still, so by the reduced mass the stretch of a bond to one of its atoms is too low, by up to about half where that atom is much the lighter. Reactants and products are each at their lowest found, and apart, from runs that aren't among those timed here. Free molecules and solids were relaxed in rev-vdW-DF2 too, in cells and meshes of their own, and each method has one cutoff for them and the slab. Atoms count as bonded within 1.22 times the sum of their covalent radii plus 0.1 Å, and hollows of different stacking aren't told apart.", "search": "The learned potential PET-MAD began 18 scans and 40 guesses with the bonds half made, and refined the lowest, which it also tried at 24 other places. Another learned potential climbed from 32 copies of the lowest tops. DFT tried 2 of the lowest paths, and a lower one may exist. Moves between sites and conformers are taken to be faster than the step. One calculator jumped between all these structures, which is the likely cause of any warning on its trajectory's energy.", "known_errors": ["Against 15 barriers of small molecules on Ru, Rh, Ir and NiAl, derived from measurements (three are those of functionals that match molecular beams, one of them RPBE), the mean absolute error was 0.41 eV (46% of the mean size) in rev-vdW-DF2, 0.50 (55%) in r²SCAN+rVV10, 0.35 (39%) in optB88-vdW and 0.16 (18%) in RPBE. On average rev-vdW-DF2 put the 7 from the gas 0.56 eV (77%) too low, the 5 splittings on the surface 0.29 eV (31%) too low and the 3 recombinations 0.28 eV (22%) too high. In rev-vdW-DF2, 29 differences between them of over 0.2 eV (0.87 on average) were 58% off, and 86% had the right sign. So rev-vdW-DF2 missed our pass mark (0.2 eV and 25%, with differences under 50% off and 85% right in sign). RPBE met it. Trends between faces are barely tested. No measured case had a halogen, a precursor or a large ligand, or was on Mo or a silicide.", "A random 162 steps were searched again on PET-MAD alone, about three times as hard and from another seed. In rev-vdW-DF2 its top was over 0.1 eV lower (about 14% of a typical barrier) in 24, and that much higher in 11. Only 10 of the lower ones were converged saddles that lead to the products, and those were at most 0.5 eV lower.", "As a test of the program alone, VASP made r²SCAN+rVV10 single points on the same structures for 1099 steps of smaller fragments without spin. Its barriers differed from our DFT code's by a mean 0.004 eV (0.6% of their mean size), and by at most 0.03."], "outcome": "The top is a saddle that was converged on DFT's forces, with a negative curvature along its mode. DFT relaxations from its two sides gave the structures before and after it. Those could stop at 0.05 eV/Å, so either may be a shelf and no true minimum.", "top_above_the_reactants_eV": {"rev-vdW-DF2": 0.75, "r²SCAN+rVV10": 0.83, "optB88-vdW": 0.8, "RPBE": 0.97, "range": "0.22 eV, 26% of their mean size (0.08 eV without RPBE)"}, "top_above_the_free_molecule_eV": {"rev-vdW-DF2": -0.69, "r²SCAN+rVV10": -0.86, "optB88-vdW": -0.58, "RPBE": 0.08, "range": "0.94 eV, 170% of their mean size (0.28 eV without RPBE)", "signs": "differ, but only by RPBE's"}, "reaction_energy_eV": {"rev-vdW-DF2": 0.12, "r²SCAN+rVV10": 0.14, "optB88-vdW": 0.13, "RPBE": 0.43, "range": "0.31 eV, 151% of their mean size (0.02 eV without RPBE)", "signs": "agree"}, "rates": {"about": "By transition-state theory, at kT/h over the highest in free energy of the top and the two sides, with no tunnelling, diffusion or count of equivalent paths. Where two fragments meet, a constant is per site, and is to be multiplied by both coverages. The adsorbate's atoms vibrate harmonically on a rigid slab, with imaginary modes and those under 50 cm⁻¹ raised to that, which understates the entropy of what is loosely bound.", "°C": [200, 300, 400], "forward": {"rev-vdW-DF2_zero_point_change_to_the_top_eV": -0.16, "rev-vdW-DF2_prefactor_over_the_top_at_300_°C_per_s": "3.3e+12", "log10_rate_constant_per_s": {"rev-vdW-DF2": [6.2, 7.3, 8.1], "r²SCAN+rVV10": [5.3, 6.6, 7.5], "optB88-vdW": [5.6, 6.8, 7.7], "RPBE": [3.8, 5.4, 6.5], "range": [2.4, 1.9, 1.6], "range_without_RPBE": [0.9, 0.7, 0.6]}}, "backward": {"rev-vdW-DF2_zero_point_change_to_the_top_eV": -0.04, "rev-vdW-DF2_prefactor_over_the_top_at_300_°C_per_s": "5.3e+12", "log10_rate_constant_per_s": {"rev-vdW-DF2": [6.5, 7.6, 8.4], "r²SCAN+rVV10": [5.8, 7.0, 7.9], "optB88-vdW": [5.9, 7.1, 8.0], "RPBE": [7.4, 8.4, 9.1], "range": [1.6, 1.4, 1.2], "range_without_RPBE": [0.7, 0.6, 0.5]}}, "from_the_gas": {"about": "Of an ideal gas that is trapped at every collision, and then either leaves or takes this step, on 15 sites a nm².", "collisions_per_site_and_s_at_10_Pa": [15000.0, 14000.0, 13000.0], "log10_chance_per_collision": {"rev-vdW-DF2": [0.0, 0.0, 0.0], "r²SCAN+rVV10": [0.0, 0.0, 0.0], "optB88-vdW": [0.0, 0.0, -0.1], "RPBE": [-4.4, -4.4, -4.3], "range": [4.4, 4.4, 4.3], "range_without_RPBE": [0.0, 0.0, 0.1]}}}, "in_rev-vdW-DF2": {"apart": {"C2H4*": "C to 1 Si (×2)", "CH2CH*": "C to 1 Mo and 1 Si; C to 1 Mo", "H*": "H to 1 Mo and 1 Si"}, "along_the_path": {"before": {"eV_against_the_top_on_the_structures_mesh": -0.38, "parting_C4–H5_Å": 1.16, "bonded": "C to 1 Si; C to 1 Mo and 1 Si; H to 1 Mo"}, "top": {"eV_against_the_top_on_the_structures_mesh": 0.0, "parting_C4–H5_Å": 1.61, "bonded": "C to 1 Si; C to 1 Mo and 1 Si; H to 1 Mo"}, "after": {"eV_against_the_top_on_the_structures_mesh": -0.46, "parting_C4–H5_Å": 2.48, "bonded": "C to 1 Si; C to 1 Mo and 1 Si; H to 1 Mo and 1 Si"}}, "at_the_top": {"bonds_to_the_slab_Å": {"C1–Si(s)": [1.91], "C4–Si(s)": [1.91], "C4–Mo(s)": [2.36], "H5–Mo(s)": [1.83]}, "own_bonds_Å": {"C1–H2": 1.1, "C1–H3": 1.1, "C1–C4": 1.53, "C4–H6": 1.1}, "bader_charge_e": -1.5, "bader_charges_e": {"C1": -0.61, "H2": 0.02, "H3": 0.02, "C4": -0.85, "H5": -0.13, "H6": 0.04}, "work_function_eV": {"clean": 5.07, "with_it": 4.67}, "d_band_centre_of_the_bonded_atoms_when_clean_eV": -0.1, "largest_move_of_a_slab_atom_Å": 0.23, "wavenumbers_cm-1": "1035i 177 296 391 500 571 639 711 959 962 1038 1078 1169 1378 1579 2923 2949 2977", "structure_Å": "C1 0.00 0.00 1.26; H2 -0.24 -0.88 1.87; H3 0.78 0.58 1.78; C4 -1.26 0.80 0.91; H5 -2.41 -0.27 0.55; H6 -1.92 1.00 1.77; Si(s) 0.45 -0.61 -0.50; Mo(s) -2.05 0.13 -1.21; Si(s) -0.92 2.48 0.07"}}, "notes": ["No barrier was sought between the gas and its adsorbed state."], "run_times": ["a search for a fragment's poses with the learned potential PET-MAD (66 atoms): 120 s on 16 vCPUs (AMD EPYC).", "a search for a step's saddles with the learned potential PET-MAD (66 atoms): 672 s on 16 vCPUs (Intel Xeon).", "rev-vdW-DF2 search for a saddle and its ends in our DFT code, with the learned potential PET-MAD choosing the steps (66 atoms): 485 s on 16 vCPUs (Intel Xeon).", "rev-vdW-DF2 relaxation of a slab in our DFT code (60 atoms): 35 s on 16 vCPUs (Intel Xeon).", "rev-vdW-DF2 single point on a slab in our DFT code, with a search for lower electronic states, 3 runs (60 to 66 atoms): 17 to 202 s each on 16 vCPUs (AMD EPYC).", "r²SCAN+rVV10 single point on a slab in our DFT code, with a search for lower electronic states, 2 runs (60 to 66 atoms): 61 to 78 s each on 16 vCPUs (AMD EPYC).", "optB88-vdW single point on a slab in our DFT code, with a search for lower electronic states, 2 runs (60 to 66 atoms): 44 to 101 s each on 16 vCPUs (Intel Xeon).", "RPBE single point on a slab in our DFT code, with a search for lower electronic states, 2 runs (60 to 66 atoms): 18 to 34 s each on 16 vCPUs (AMD EPYC, Intel Xeon).", "searches for saddles and their ends with a learned potential, and not DFT (66 atoms): 23 s on one shared H100.", "rev-vdW-DF2 force constants of an adsorbate by finite differences in our DFT code (66 atoms): 266 s on 16 vCPUs (AMD EPYC)."]}